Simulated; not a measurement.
{"formula": "Y3Fe2Al3O12", "space_group": "Ia-3d", "property": "effective masses", "method": {"name": "r²SCAN+U without spin–orbit coupling or phonons, as the bare bands' conductivity masses, averaged over each edge's carriers at 300 K", "program": "The DFT code and BoltzTraP2 26.3.1"}, "notes": ["The distance to the next band is the least at one k-point, among the states within 0.1 eV of the edge.", "The masses are averaged over magnetic domains.", "The moments are held in their order, which a real crystal may have lost at 300 K. Another order, even of nearly the same energy, can halve or double a heavy mass.", "Values are capped at 50 mₑ. A heavier mass is only rough, and the interpolation's noise can make it far too light.", "These masses can depend strongly on the U, and with the same U two codes differed by a quarter in one of our tests. Real carriers in such a crystal may hop as small polarons, which are left out.", "The remaining notes are on the crystal's structure and ground state.", "In our tests on oxides, the gap in r²SCAN with a U missed measured ones by 0.5 eV on average, and was about as often too wide as too narrow.", "r²SCAN+U can choose the wrong magnetic order, or give one to a crystal that really has none."], "caution": "Some of these results are doubtful; see the notes after them.", "values": {"electron_mass_mₑ": "over 50", "electron_density_of_states_mass_mₑ": 28, "effective_density_of_conduction_states_at_300_K_per_cm3": 3.7e+21, "conduction_bottom_at": "Γ", "distance_to_the_next_conduction_band_of_its_spin_eV": 0.0, "hole_mass_mₑ": 12, "hole_density_of_states_mass_mₑ": 13, "effective_density_of_valence_states_at_300_K_per_cm3": 1.1e+21, "valence_top_at": "Γ", "distance_to_the_next_valence_band_of_its_spin_eV": 0.0}, "structure": {"cell": {"a": 12.197}, "sites": [["Y", "24c", 0.125, 0, 0.25], ["Fe", "16a", 0, 0, 0], ["Al", "24d", 0.375, 0, 0.25], ["O", "96h", 0.0311, 0.0549, 0.654]], "relaxed_in": "r²SCAN+U (U = 2.5 eV on Fe)", "starting_structure": "a calculated one from the Open Quantum Materials Database"}, "ground_state": {"method": "r²SCAN+U", "program": "dft", "energy_above_hull_meV_per_atom": 5, "magnetic_order": "antiferromagnetic"}, "notes_on_the_results": {"notes": ["Electrons, whose edge lies at Γ: 81 mₑ in all directions. Their density-of-states mass, with all bands and valleys, is 28.0 mₑ. At the edge's own wavevector, the next band of its spin lies 0.01 eV higher. Among the states within 0.1 eV of the edge, that vertical distance falls to zero.", "Two bands of one spin meet at the valence top, to within 5 meV."], "on_the_method": {"known_error": "We have no test on magnets or on bands as narrow as its electrons' and holes', whose masses depend strongly on the functional and the U, and whose real carriers often hop as small polarons."}}, "run_times": {"this_property": ["r²SCAN+U single point with band energies, 9 runs (80 atoms, 4×4×4 k-mesh, spin-polarised): from 91 s (bands at 70 k-points) to 7.0 min (bands at 108 k-points) on 16 vCPUs, summing to 43 min.", "BoltzTraP2, band interpolation and Boltzmann transport (80 atoms, 40 bands, 147 irreducible k-points): 6 s on 4 vCPUs (Intel Xeon).", "Together these used 11 vCPU-hours."]}}